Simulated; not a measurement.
{"fragment": "CoCp2", "formula": "CoC10H10", "abbreviations": {"Cp": "cyclopentadienyl, C5H5"}, "face": "CoSi(100)", "about": "Part of a network of reactions for the thermal atomic layer deposition of CoSi on itself. The slab was cut from the crystal at rev-vdW-DF2's lattice (a = 4.419 Å), and is 7.5 Å thick, with its lowest 50% of atoms held and Co and Si outermost. In rev-vdW-DF2 it had the lowest surface energy, by only 1 to 3%, of 29 endings of 6 low-index faces that aren't polar, each in its smallest cell, at chemical potentials midway between those of the film's equilibria with its two neighbouring solids. In rev-vdW-DF2's tests of this slab with Cl, CO and an adatom, a finer k-mesh than the energies' moved an energy of adsorption by up to 0.008 eV (0.5%), a wider cell (where the site was the same) by 0.005 eV (0.3%), and more held layers by 0.01 eV (0.7%), where the percentages are of those energies' mean size. The clean slab has no moment in rev-vdW-DF2, but r²SCAN+rVV10 has a magnetic state that is 20 meV an atom lower, which isn't used.", "method": "Plane-wave PAW DFT. rev-vdW-DF2 made the structures and vibrations, from starts that learned potentials proposed, and r²SCAN+rVV10, optB88-vdW and RPBE are single points on those structures. optB88-vdW is close kin to rev-vdW-DF2, so their agreement shows little, and RPBE has no dispersion, so it binds large fragments too weakly. A star marks what is adsorbed. Each fragment is alone in its cell on a clean face, where a film that grows is crowded and rough. Energies are electronic, with no zero-point energy unless they say so. The slab is Co64Si64, with its lowest 64 atoms held, in a cell of 1.56 nm² by 27.5 Å, with a dipole correction. Its k-mesh is 2×2 shifted for structures and 2×2 shifted for energies, which are extrapolated from a Gaussian smearing of 0.2 eV. Each energy had a search for lower electronic states. rev-vdW-DF2's also tested for a magnet, and the other methods have spin only where it found one. Free molecules and solids were relaxed in rev-vdW-DF2 too, in cells and meshes of their own, and each method has one cutoff for them and the slab. Atoms count as bonded within 1.22 times the sum of their covalent radii plus 0.1 Å, and hollows of different stacking aren't told apart. Wavenumbers are with the slab held still, so by the reduced mass the stretch of a bond to one of its atoms is too low, by up to about half where that atom is much the lighter.", "search": "The learned potential PET-MAD relaxed 112 starts, which were made by bringing the free molecule down onto the face, so a form that lies behind a barrier isn't among them. It then tried 96 changes to the lowest. Another learned potential relaxed 144 more starts. DFT relaxed 4 of the proposed structures. Its metal stayed off the slab. ", "known_errors": ["Against 9 binding energies of H, O and small molecules on Ru, Rh and Ir, derived from measurements, the mean absolute error was 0.33 eV (29% of the mean size) in rev-vdW-DF2, 0.49 (43%) in r²SCAN+rVV10, 0.33 (29%) in optB88-vdW and 0.29 (25%) in RPBE. In rev-vdW-DF2, all of them were too strong. RPBE's error is mostly that of NH₃ and two alkanes, which it binds too weakly or not at all. In rev-vdW-DF2, 7 differences between them of over 0.2 eV (0.61 on average) were 25% off, and 100% had the right sign. So rev-vdW-DF2 missed our pass mark (0.2 eV and 25%, with differences under 50% off and 85% right in sign). Trends between faces are barely tested. No measured case had a halogen, a precursor or a large ligand, or was on Mo or a compound.", "In all 26 whole reactions that were checked against tabulated enthalpies (of metal halides, carbonyls and RuO₄), all four methods put the way from the gaseous precursor to the film too far uphill, by a mean 1.6 to 1.9 eV a molecule (47% to 57% of the mean size). Their spread doesn't show this error, and how it's shared among the steps is unknown.", "A random 75 early fragments were searched again, about three times as hard and from another seed. In rev-vdW-DF2 that found a state over 0.1 eV lower (3% of a mean formation energy) in 6 of them, by at most 0.8 eV. The larger ones among them had had about 50 to 65 starts on PET-MAD, where later ones have 112."], "adsorption_energy_eV": {"reaction": "CoCp2(g) → CoCp2*", "unpaired_electrons_in_the_gas": 1, "rev-vdW-DF2": -1.41, "r²SCAN+rVV10": -1.33, "optB88-vdW": -1.4, "RPBE": -0.28, "range": "1.13 eV, 102% of their mean size (0.08 eV without RPBE)", "signs": "agree"}, "formation_energy_eV": {"reaction": "Co(solid) + 10 CH4(g) → CoCp2* + 15 H2(g)", "rev-vdW-DF2": 10.97, "r²SCAN+rVV10": 12.46, "optB88-vdW": 10.94, "RPBE": 13.28, "range": "2.34 eV, 20% of their mean size (1.52 eV without RPBE)", "signs": "agree"}, "desorption": {"about": "Whole, by detailed balance with an ideal gas, assuming that every collision sticks with no barrier, on 15 sites a nm². It may react sooner. The adsorbate's atoms vibrate harmonically on a rigid slab, with imaginary modes and those under 50 cm⁻¹ raised to that, which understates the entropy of what is loosely bound.", "°C": [200, 300, 400], "rev-vdW-DF2_zero_point_change_on_adsorbing_eV": 0.07, "free_energy_of_adsorption_at_10_Pa_eV": {"rev-vdW-DF2": [0.03, 0.32, 0.6], "r²SCAN+rVV10": [0.11, 0.39, 0.67], "optB88-vdW": [0.04, 0.32, 0.6]}, "log10_rate_constant_per_s": {"rev-vdW-DF2": [4.1, 6.5, 8.2], "r²SCAN+rVV10": [4.9, 7.2, 8.7], "optB88-vdW": [4.2, 6.5, 8.2], "range": [0.8, 0.7, 0.5]}, "unbound_at_this_structure_or_too_weakly_bound_for_a_rate_in": ["RPBE"]}, "in_rev-vdW-DF2": {"bonded": "C to 1 Co (×2)", "bonds_to_the_slab_Å": {"C18–Co(s)": [2.21], "C20–Co(s)": [2.21]}, "own_bonds_Å": {"Co1–C2": 2.06, "Co1–C4": 2.06, "C2–C4": 1.43, "Co1–C6": 2.06, "C4–C6": 1.43, "Co1–C8": 2.06, "C6–C8": 1.43, "Co1–C10": 2.06, "C2–C10": 1.43, "C8–C10": 1.43, "Co1–C12": 2.02, "Co1–C14": 2.02, "C12–C14": 1.43, "Co1–C16": 2.02, "C14–C16": 1.43, "Co1–C18": 2.17, "C16–C18": 1.45, "Co1–C20": 2.15, "C12–C20": 1.45, "C18–C20": 1.47}, "bader_charge_e": 0.26, "bader_charges_e": {"Co1": 0.7, "C2": -0.1, "C4": -0.1, "C6": -0.1, "C8": -0.1, "C10": -0.1, "C12": -0.1, "C14": -0.09, "C16": -0.12, "C18": -0.15, "C20": -0.17}, "work_function_eV": {"clean": 4.79, "with_it": 3.48}, "d_band_centre_of_the_bonded_atoms_when_clean_eV": -1.05, "moment_of_the_cell_μB": 0.18, "largest_move_of_a_slab_atom_Å": 0.19, "wavenumbers_cm-1": "31 36 41 49 72 84 112 187 203 260 297 324 379 396 443 465 533 566 568 756 796 806 807 809 811 814 820 840 847 862 884 887 889 944 988 993 998 1030 1038 1040 1045 1068 1109 1228 1244 1276 1312 1332 1338 1375 1382 1403 1408 3117 3122 3128 3130 3134 3134 3141 3146 3148 3157", "poses_and_their_eV_above_it_on_the_structures_mesh": [["C to 1 Co (×2)", 0.0], ["C to 1 Co; H to 1 Co", 0.05]], "structure_Å": "Co1 0.00 0.00 4.18; C2 0.50 -1.58 5.41; H3 0.55 -2.62 5.10; C4 1.58 -0.63 5.35; H5 2.58 -0.83 4.97; C6 1.09 0.63 5.82; H7 1.65 1.55 5.87; C8 -0.29 0.46 6.17; H9 -0.95 1.24 6.54; C10 -0.65 -0.90 5.91; H11 -1.63 -1.34 6.05; C12 0.32 1.32 2.69; H13 0.95 2.20 2.75; C14 -1.07 1.25 3.02; H15 -1.69 2.08 3.36; C16 -1.50 -0.10 2.84; H17 -2.50 -0.48 3.03; C18 -0.42 -0.86 2.23; H19 -0.39 -1.95 2.28; C20 0.74 0.03 2.17; H21 1.77 -0.28 2.09; Co(s) 0.07 -0.44 0.12"}, "notes_on_the_results": {"doubts": ["It has a moment, but r²SCAN+rVV10 would make the whole slab a magnet. So that method ran without spin, and its energy includes rev-vdW-DF2's change with spin, of -0.00 eV."]}, "run_times": ["a search for a fragment's poses with the learned potential PET-MAD (149 atoms): 1,443 s on 16 vCPUs (AMD EPYC).", "relaxations with a learned potential, and not DFT (149 atoms): 32 s on one shared H100.", "rev-vdW-DF2 relaxation of a slab, 5 runs (128 to 149 atoms): 64 to 2,854 s each on 16 vCPUs (AMD EPYC).", "rev-vdW-DF2 single point on a slab, with a search for lower electronic states, 5 runs (128 to 149 atoms): 39 to 3,359 s each on 16 vCPUs (AMD EPYC).", "r²SCAN+rVV10 single point on a slab, with a search for lower electronic states, 2 runs (128 to 149 atoms): 226 to 483 s each on 16 vCPUs (AMD EPYC).", "optB88-vdW single point on a slab, with a search for lower electronic states, 2 runs (128 to 149 atoms): 64 to 1,300 s each on 16 vCPUs (AMD EPYC).", "RPBE single point on a slab, with a search for lower electronic states, 2 runs (128 to 149 atoms): 42 to 752 s each on 16 vCPUs (AMD EPYC).", "rev-vdW-DF2 force constants of an adsorbate by finite differences in the DFT code, 4 runs (149 atoms): 2,805 to 3,603 s each on 16 vCPUs (AMD EPYC)."]}